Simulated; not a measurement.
{"material": "amorphous Ga₄₀In₃₂Zn₂₈ oxide", "family": "amorphous oxide semiconductors", "design": {"base": "Zn", "second": "In", "second_percent": 32, "third": "Ga", "third_percent": 40, "fourth": null, "fourth_percent": 0}, "nominal_atomic_percent": {"Ga": 16.95, "In": 13.56, "O": 57.63, "Zn": 11.86}, "method": "One cell of this glass, which learned potentials quenched from the melt and DFT then relaxed. One cell's values scatter about the glass's. Springs kept the hot anions from pairing. So fast a quench leaves more disorder than a real glass has, and the composition may really crystallise or unmix. VASP then calculated the cells in r²SCAN+rVV10 at one k-point, without spin. A cell counts as relaxed if no force is over 0.15 eV/Å. A learned potential proposes how the ions follow a strain or a field, and directions in which it slides are pinned. That can leave one cell's modulus a fifth too high. The moduli are Voigt's averages, an upper bound. Neighbours are counted within 1.32 times the cation's usual distance to its three nearest anions, and their means are over the cations. The mean bond length averages each kind of bond's median. The formation energy is from the elements' crystals and molecules, whose runs had their own cutoff and k-meshes, with no correction. The electrons' responses are plain r²SCAN's. ε∞ is from our DFT code, by perturbation theory on a 3×3×3 mesh, with the cells as VASP had relaxed them. The ions' part of κ is VASP's, with Born charges from a finite field at one k-point. The spectrum is VASP's, of independent electrons on a 3×3×3 mesh, with the empty bands raised by HSE06's shift. Tauc's line is fitted where α is 30,000 to 200,000 per cm, and no gap is given where it ends well below the cells' lowest transitions. The index is at 633 nm, from our DFT code's ε∞, with that spectrum's dispersion.", "check_against_measurements": {"summary": "Against measurements on dense films and bulk glasses of oxides and oxynitrides, this method's mean error, and its root-mean-square error in a change, were: density 1% low and 5% (45 cases); Young's modulus 18% low and 21% (29 cases); index 1% high and 3% (34 cases); dielectric constant κ 3% low and 37% (76 cases); Tauc gap 13% low and 23% (31 cases, and 1 with no value). Over amorphous materials of all sorts, they were 1% high and 2% for 50 bond lengths, and 1% high and 13% for 53 coordination numbers. No formation energy or thermal conductivity was compared. Those cases had ε∞ from VASP's finite field at one k-point, so the index and κ with our DFT code's ε∞ haven't been compared with measurements.", "properties": {"density": {"bar": "met", "least_change_taken_as_resolved": "12%"}, "Young's modulus": {"bar": "missed, with an error in a change of 21% (23% among films), against a bar of 11% and 64% for predicting no change", "least_change_taken_as_resolved": "26%"}, "refractive index": {"bar": "missed, with an error in a change of 4.1% among films, against a bar of 3.5% and 19% for predicting no change", "least_change_taken_as_resolved": "7%"}, "dielectric constant κ": {"bar": "missed, with an error in a change of 37% (45% among films), against a bar of 15% and 90% for predicting no change", "least_change_taken_as_resolved": "57%"}, "mean bond length": {"bar": "missed, with an error in a change of 2.7% among films, against a bar of 2% and 22% for predicting no change", "least_change_taken_as_resolved": "4%"}, "mean coordination number": {"bar": "missed, with an error in a change of 13% (15% among films), against a bar of 10% and 69% for predicting no change", "least_change_taken_as_resolved": "17%"}}}, "atoms_in_the_cell": {"Ga": 16, "In": 14, "O": 57, "Zn": 12}, "density_g_per_cm3": 5.886, "youngs_modulus_gpa": 101.842, "mean_coordination": 4.667, "mean_bond_length_angstrom": 2.004, "formation_energy_ev_per_atom": -1.805, "static_dielectric_constant": 12.85, "refractive_index": 2.064, "bulk_modulus_gpa": 93.881, "shear_modulus_gpa": 38.6, "electronic_dielectric_constant": 4.055, "hse06_gap_between_levels_at_gamma_ev": 2.56, "failures": [], "structure_from_the_learned_potential": {"cubic_cell_side_angstrom": 10.802, "positions_angstrom": {"Ga": [[2.226, 10.463, 8.752], [6.885, 8.595, 1.815], [8.932, 0.39, 2.22], [2.929, 1.325, 0.546], [7.88, 2.503, 8.357], [3.389, 2.474, 8.433], [7.127, 10.293, 9.862], [5.352, 7.535, 5.218], [4.38, 6.554, 7.958], [0.655, 7.862, 2.401], [0.352, 2.157, 7.414], [6.156, 5.317, 2.957], [9.073, 4.547, 6.652], [10.056, 5.63, 9.717], [10.53, 10.71, 5.068], [1.569, 4.941, 7.253]], "In": [[3.571, 9.309, 2.868], [4.074, 5.957, 0.881], [10.325, 1.133, 10.123], [5.814, 2.808, 0.182], [1.113, 4.429, 1.634], [7.909, 7.264, 7.218], [3.703, 2.656, 3.494], [2.968, 5.829, 4.359], [9.047, 10.188, 7.798], [7.04, 10.229, 4.77], [1.913, 7.219, 10.117], [0.823, 8.001, 6.863], [7.121, 5.599, 9.808], [5.67, 4.3, 6.418]], "O": [[7.414, 0.748, 8.317], [10.392, 0.502, 3.349], [9.738, 2.549, 8.63], [6.641, 0.838, 0.239], [5.884, 5.029, 0.585], [7.289, 3.506, 9.751], [10.099, 7.589, 3.619], [9.451, 1.758, 1.101], [5.053, 2.805, 7.753], [5.414, 10.493, 5.975], [2.291, 5.249, 0.192], [7.102, 8.165, 5.314], [7.659, 3.362, 6.694], [4.086, 10.102, 9.136], [8.701, 6.792, 10.392], [6.202, 5.943, 7.89], [1.767, 3.249, 8.099], [8.859, 10.607, 5.752], [0.218, 0.357, 8.118], [1.493, 6.218, 2.878], [10.787, 3.929, 6.436], [0.776, 6.038, 8.645], [0.324, 7.708, 0.576], [4.311, 4.991, 2.788], [6.978, 6.951, 2.617], [1.588, 0.617, 10.3], [9.077, 10.156, 9.995], [3.998, 6.943, 9.654], [8.835, 5.423, 8.273], [5.343, 2.718, 4.963], [1.72, 8.696, 8.599], [7.537, 4.104, 2.841], [5.787, 9.569, 3.008], [8.833, 5.973, 5.542], [5.264, 2.321, 2.159], [6.337, 8.857, 0.102], [3.501, 5.227, 7.018], [2.066, 2.334, 1.898], [10.506, 4.098, 3.222], [1.119, 9.637, 5.62], [4.551, 7.95, 6.824], [0.619, 1.507, 5.649], [3.878, 7.702, 4.174], [8.574, 9.402, 1.836], [9.689, 8.261, 7.408], [3.884, 10.723, 1.232], [2.407, 3.822, 4.589], [10.231, 4.456, 0.334], [5.754, 5.715, 4.891], [7.5, 0.858, 3.306], [2.917, 0.897, 7.472], [1.281, 6.245, 5.817], [1.529, 9.436, 2.624], [3.069, 0.611, 3.938], [3.512, 7.931, 1.179], [3.86, 2.451, 10.226], [7.109, 9.014, 8.266]], "Zn": [[0.575, 3.114, 4.603], [1.41, 0.571, 2.779], [9.095, 3.654, 1.754], [2.428, 0.329, 5.708], [10.662, 5.853, 4.323], [5.725, 0.41, 1.875], [6.747, 2.581, 3.63], [9.409, 8.501, 0.185], [5.248, 1.418, 6.497], [5.262, 9.552, 7.707], [8.308, 7.169, 4.029], [4.374, 9.08, 10.682]]}}, "structure_relaxed_by_dft": {"cubic_cell_side_angstrom": 10.763, "positions_angstrom": {"Ga": [[2.213, 10.448, 8.71], [6.847, 8.561, 1.805], [8.894, 0.394, 2.203], [2.937, 1.336, 0.556], [7.818, 2.504, 8.322], [3.395, 2.494, 8.417], [7.08, 10.265, 9.821], [5.328, 7.511, 5.178], [4.369, 6.524, 7.93], [0.648, 7.83, 2.38], [0.362, 2.141, 7.375], [6.123, 5.277, 2.906], [9.044, 4.522, 6.621], [10.024, 5.617, 9.68], [10.51, 10.637, 5.043], [1.562, 4.908, 7.218]], "In": [[3.539, 9.296, 2.857], [4.04, 5.932, 0.894], [10.301, 1.149, 10.092], [5.81, 2.81, 0.203], [1.109, 4.401, 1.612], [7.895, 7.24, 7.176], [3.689, 2.648, 3.501], [2.948, 5.802, 4.347], [9.016, 10.161, 7.778], [7.008, 10.192, 4.766], [1.917, 7.203, 10.078], [0.83, 7.953, 6.848], [7.077, 5.607, 9.787], [5.641, 4.286, 6.391]], "O": [[7.337, 0.746, 8.265], [10.343, 0.514, 3.341], [9.683, 2.513, 8.574], [6.63, 0.847, 0.259], [5.872, 5.025, 0.633], [7.275, 3.522, 9.733], [10.072, 7.588, 3.627], [9.408, 1.764, 1.088], [5.084, 2.82, 7.78], [5.363, 10.447, 5.944], [2.276, 5.223, 0.161], [7.082, 8.135, 5.292], [7.624, 3.339, 6.64], [4.086, 10.107, 9.11], [8.664, 6.769, 10.382], [6.188, 5.92, 7.852], [1.747, 3.237, 8.115], [8.828, 10.563, 5.737], [0.254, 0.339, 8.094], [1.492, 6.182, 2.845], [10.756, 3.898, 6.4], [0.779, 6.038, 8.59], [0.309, 7.66, 0.55], [4.262, 4.941, 2.783], [6.947, 6.914, 2.597], [1.589, 0.627, 10.28], [9.038, 10.147, 9.96], [4.02, 6.914, 9.636], [8.806, 5.416, 8.234], [5.306, 2.69, 4.979], [1.753, 8.664, 8.565], [7.52, 4.075, 2.842], [5.757, 9.521, 3.017], [8.819, 5.955, 5.509], [5.251, 2.323, 2.17], [6.302, 8.814, 0.086], [3.498, 5.175, 6.998], [2.058, 2.351, 1.901], [10.458, 4.085, 3.196], [1.15, 9.573, 5.594], [4.5, 7.918, 6.781], [0.638, 1.477, 5.619], [3.847, 7.673, 4.134], [8.54, 9.361, 1.837], [9.668, 8.237, 7.405], [3.89, 10.686, 1.226], [2.387, 3.797, 4.606], [10.198, 4.405, 0.307], [5.729, 5.687, 4.856], [7.464, 0.851, 3.305], [2.943, 0.924, 7.429], [1.287, 6.213, 5.784], [1.499, 9.425, 2.573], [3.07, 0.595, 3.897], [3.467, 7.902, 1.177], [3.859, 2.485, 10.214], [7.082, 8.965, 8.23]], "Zn": [[0.554, 3.075, 4.562], [1.388, 0.596, 2.747], [9.044, 3.652, 1.727], [2.459, 0.311, 5.677], [10.627, 5.823, 4.299], [5.721, 0.419, 1.908], [6.731, 2.569, 3.669], [9.365, 8.482, 0.178], [5.245, 1.397, 6.544], [5.229, 9.504, 7.676], [8.28, 7.131, 3.995], [4.343, 9.043, 10.636]]}}, "run_times": ["melt and quench on the learned potential PET-MAD-S 1.6, 6 runs (97 to 99 atoms): 9,890 to 11,165 s each on 4 vCPUs (AMD EPYC).", "r²SCAN response to a field in our DFT code, 4 runs (97 to 99 atoms): 27 to 32 s each on one H100."]}